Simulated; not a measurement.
{"material": "an amorphous solid of 64.5% SiO₂, 35.5% Na₂O by moles", "nominal_atomic_percent": {"Na": 23.67, "O": 54.83, "Si": 21.5}, "how_its_cells_were_made": "The learned potential PET-MAD-S 1.6 cooled 6 melts of about 102 atoms (starting temperature 3400 to 4300 K) at 75 to 96 K/ps, with its pressure corrected to DFT's, to 45% of their starting temperature, and then to 300 K in a few ps. VASP, in r²SCAN+rVV10 without spin, then relaxed each glass's atoms and volume at 0 K. Springs kept the hot anions from pairing. So fast a quench leaves more disorder than a real glass has, and the composition may really crystallise or unmix.", "cell": "Number 6 of 6. One cell's values scatter about the glass's.", "atoms_in_the_cell": {"Na": 24, "O": 56, "Si": 22}, "structure": {"method": "A learned potential's quench, last relaxed in r²SCAN+rVV10 by our DFT code.", "cubic_cell_side_angstrom": 11.831, "positions_angstrom": {"Na": [[5.63, 4.53, 11.16], [1.2, 1.59, 8.41], [2.12, 2.72, 1.69], [7.07, 0.45, 7.12], [7.97, 7.04, 10.64], [10.29, 3.94, 6.09], [8.88, 7.82, 2.83], [10.64, 6.6, 0.27], [4.94, 1.63, 10.87], [5.51, 9.3, 11.71], [2.66, 10.6, 10.4], [0.07, 4.89, 8.4], [7.22, 10.14, 2.12], [1.16, 9.18, 7.76], [4.71, 4.99, 8.21], [5.75, 6.25, 2.53], [6.35, 8.18, 4.71], [10.47, 8.03, 8.76], [10.6, 3.18, 1.95], [8.19, 5.71, 7.71], [7.91, 0.29, 10.32], [10.32, 11.54, 7.16], [11.61, 2.91, 11.06], [6.41, 2.47, 1.48]], "O": [[2.94, 5.7, 9.72], [0.31, 10.9, 1.85], [8.99, 3.94, 0.34], [8.37, 10.24, 6.75], [2.42, 8.02, 10.98], [5.5, 8.46, 2.44], [11.42, 8.82, 3.27], [11.77, 7.97, 5.64], [6.12, 9.0, 6.88], [3.26, 11.68, 5.74], [2.22, 11.37, 8.23], [9.59, 3.11, 9.84], [10.5, 10.27, 5.25], [2.5, 0.01, 0.66], [3.65, 9.65, 3.99], [0.49, 4.47, 1.51], [0.51, 8.42, 0.91], [11.04, 2.64, 7.64], [8.09, 8.01, 8.45], [10.08, 6.0, 4.48], [9.92, 9.49, 1.31], [3.48, 9.4, 6.96], [8.77, 4.39, 2.89], [7.01, 10.5, 8.86], [8.23, 4.42, 5.59], [6.59, 4.65, 1.31], [7.44, 6.43, 3.94], [10.49, 6.1, 7.12], [3.05, 9.02, 1.48], [0.53, 11.17, 11.07], [9.86, 8.23, 10.85], [7.19, 2.36, 11.03], [4.81, 9.09, 9.11], [8.6, 6.46, 1.1], [11.24, 10.27, 8.75], [9.21, 8.04, 5.75], [1.24, 10.26, 4.85], [11.04, 0.98, 9.61], [4.19, 3.43, 9.81], [4.86, 11.48, 7.85], [9.75, 10.92, 10.92], [7.58, 4.85, 10.0], [2.72, 0.15, 3.23], [8.06, 9.76, 4.09], [0.81, 5.98, 11.16], [5.03, 11.27, 10.56], [2.32, 6.51, 1.36], [2.69, 4.25, 0.04], [8.82, 1.13, 8.18], [7.66, 9.59, 11.82], [0.3, 1.55, 0.92], [1.45, 3.46, 9.62], [4.3, 1.69, 1.59], [4.72, 10.89, 1.9], [0.9, 7.26, 8.82], [4.53, 6.91, 7.35]], "Si": [[4.69, 8.43, 7.55], [0.84, 0.09, 0.68], [10.43, 6.94, 5.79], [3.62, 0.3, 1.83], [10.04, 2.0, 8.7], [1.53, 5.24, 0.64], [2.69, 10.9, 4.44], [1.76, 6.8, 10.03], [3.39, 11.03, 7.24], [5.41, 10.63, 9.18], [11.75, 9.33, 4.75], [7.48, 9.29, 7.8], [8.49, 5.29, 4.3], [2.79, 4.09, 10.19], [2.07, 7.99, 0.74], [9.23, 9.47, 11.59], [11.09, 11.21, 10.01], [8.23, 3.56, 10.7], [8.17, 4.96, 1.42], [8.97, 9.59, 5.36], [4.26, 9.41, 2.5], [11.45, 9.46, 1.78]]}}, "density": {"method": "The volume that VASP's r²SCAN+rVV10 gave after the learned potential's quench.", "known_error": "It was 4% from the measured density (root mean square) in 45 oxide glasses and dense films.", "caution": "Some of these results are doubtful; see the notes after them.", "g_per_cm3": 2.07, "notes_on_the_results": {"caution": ["In this cell, 10% of the volume lies over 2.2 Å from any atom, where another cell of this glass has 2%. Such holes can put the density, the conductivity and the dielectric constants far under a dense film's."]}}, "thermal_conductivity": {"method": "Calculated by the harmonic theory of Allen and Feldman, in r²SCAN+rVV10 without spin, by our plane-wave PAW DFT code. That relaxed the cell's atoms again at its volume, to 0.003 eV/Å, and found its force constants by perturbation theory, at 500 eV and Γ. They were interpolated to 4×4×4 wavevectors, with the long-ranged forces of the Born charges. A mode's diffusivity sums its couplings to the others by the heat flux, and we gave that sum's delta function a Gaussian's standard deviation of 1.1 meV, which is four spacings of the lower half of the modes. The modes have Bose–Einstein statistics, and the structure is frozen at every temperature. Anharmonicity, the long free paths of sound waves, any electrons' heat and a film's interfaces are left out.", "known_error": "It usually reads low, and it failed its check on films. For about 55 bulk oxide glasses at room temperature, it gave a median 0.8 of the measured value, and 0.65 to 1.1 for eight in ten. About a quarter of those were measured as diffusivities, which we multiplied by our own heat capacities. For 19 oxide and nitride films the median was 0.8 too, but that range was 0.5 to 1.6, and it predicted the changes between one laboratory's films no better than assuming none. In–Zn and In–Ga–Zn oxides read 0.45 to 0.75, and no oxide of Hf or Zr could be checked. Other temperatures are nearly unchecked, and the cold values can be much lower still, as Si₃N₄'s was at 100 K.", "cautions": ["Some of these results are doubtful; see the notes after them."], "at_300_k_w_per_m_k": 0.535, "along_x_y_and_z_at_300_k_w_per_m_k": [0.545, 0.55, 0.509], "by_temperature_w_per_m_k": {"100 K": 0.323, "150 K": 0.414, "200 K": 0.47, "250 K": 0.507, "300 K": 0.535, "400 K": 0.572, "500 K": 0.595, "600 K": 0.611}, "notes_on_the_results": {"cautions": ["In this cell, some interpolated modes away from Γ are imaginary, and are left out."]}}, "dielectric_response": {"method": "Perturbation theory in r²SCAN+rVV10 by our DFT code, on a shifted 2×2×2 mesh, with the ions' part from the harmonic modes at Γ. One soft mode can dominate that part in a cell.", "known_error": "These weren't themselves checked against measurements. In 356 oxide cells both constants were a median 2% above those of a method in VASP, whose static constant erred by about 25% against measured oxides. That one was 1.6 to 1.8 times too high for five of nine films with much La or Zr, and only 0.4 to 0.6 of the four highest measured constants, those of Nb₂O₅, SrTa₂O₆, LaLuO₃ and a bismuth borate.", "electronic_dielectric_constant": 2.04, "static_dielectric_constant": 5.12, "mean_born_charges_e": {"Na": 1.02, "O": -1.53, "Si": 2.78}}, "run_times": ["r²SCAN+rVV10 relaxation, perturbation theory with a field and Allen–Feldman sums in our DFT code (102 atoms): 1,223 s on 16 vCPUs (AMD EPYC)."]}